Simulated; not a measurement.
{"formula": "CaFe3(CO3)4", "space_group": "R3", "property": "a calculation that gave no result", "of": {"calculation": "a slab", "settings": {"faces": 3, "most_electrons": 3000, "hybrid_electrons": 1650, "states": true, "thickness": 12, "hybrid": true}, "face": "(2 1 -3 1)", "cut": "1 of 2"}, "method": {"name": "a slab, for the crystal as relaxed in r²SCAN+U (U = 2.5 eV on Fe)", "program": "dft"}, "notes": ["The remaining notes are on the crystal's structure and ground state.", "In our tests on oxides, the gap in r²SCAN with a U missed measured ones by 0.5 eV on average, and was about as often too wide as too narrow.", "r²SCAN+U can choose the wrong magnetic order, or give one to a crystal that really has none.", "With a U, an order of the d orbitals can distort a crystal far more than it really does."], "caution": "Some of these results are doubtful; see the notes after them.", "structure": {"cell": {"a": 9.598, "c": 7.982}, "sites": [["Ca", "3a", 0, 0, 0], ["Fe", "9b", 0.0066, 0.5422, 0.0175], ["C", "3a", 0, 0, 0.519], ["C", "9b", 0.1264, 0.3337, 0.8533], ["O", "9b", 0.0151, 0.6, 0.5403], ["O", "9b", 0.1288, 0.4531, 0.4991], ["O", "9b", 0.1346, 0.1331, 0.5192], ["O", "9b", 0.1405, 0.4733, 0.8568]], "relaxed_in": "r²SCAN+U (U = 2.5 eV on Fe)", "starting_structure": "a calculated one from the Alexandria database"}, "ground_state": {"method": "r²SCAN+U", "program": "dft", "energy_above_hull_meV_per_atom": 18, "magnetic_order": "antiferromagnetic"}, "notes_on_the_results": {"notes": ["Those differ slightly, which adds to the error of any difference between the runs, and can by itself fail a check.", "The slab of (2 1 -3 1) gave no values. A run needed more time or memory than it was given.", "The remaining notes are on the crystal's structure and ground state.", "The crystal's relaxation began in space group R32 with 20 atoms in the primitive cell, and didn't keep that symmetry."]}, "run_times": {"this_calculation": ["The learned potential PET-OMat, first guess at the structure, which DFT may not use (40 atoms): 14 s on 4 vCPUs (AMD EPYC).", "The learned potential PET-OMat, screening and relaxations of candidate slabs, 7 runs: from 12 s (at most 96 atoms) to 13 min (at most 200 atoms, 8 faces) on 16 vCPUs, summing to 42 min.", "r²SCAN+U single point, 7 runs (spin-polarised): from 32 s (40 atoms, 45 k-points) to 8.7 min (120 atoms, 12 k-points, cell with vacuum) on 16 vCPUs, summing to 24 min.", "r²SCAN+U single point, 3 runs (320 atoms, 4 k-points, spin-polarised, cell with vacuum): 15 to 22 min each on 32 vCPUs, summing to 56 min.", "r²SCAN+U single point, with its SCF unconverged (120 atoms, 12 k-points, spin-polarised, cell with vacuum): 53 min on 16 vCPUs (AMD EPYC).", "r²SCAN+U single point, with its SCF unconverged, 8 runs (spin-polarised, cell with vacuum): from 60 min (240 atoms, 4 k-points) to 6.0 h (320 atoms, 4 k-points) on 32 vCPUs, summing to 19 h.", "r²SCAN+U single point (120 atoms, 12 k-points, spin-polarised, cell with vacuum): 75 min on 32 vCPUs (Intel Xeon).", "r²SCAN+U single point, out of memory, 4 runs (spin-polarised, cell with vacuum): from 21 s (120 atoms, 54 k-points) to 61 s (320 atoms, 4 k-points) on 32 vCPUs, summing to 2.6 min.", "r²SCAN+U single point with band energies, 2 runs (40 atoms, bands at 1 k-point, spin-polarised): 24 s (24 k-points) and 27 s (12 k-points) on 16 vCPUs (Intel Xeon).", "HSE06 single point with band energies (40 atoms, 12 k-points, bands at 5 k-points, spin-polarised): 2.5 min on 16 vCPUs (AMD EPYC).", "Together these used 707 vCPU-hours."]}}